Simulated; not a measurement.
{"formula": "MgHg4S5", "space_group": "I-4m2", "property": "point defect", "of": {"defect": "S vacancy", "site": ["S", "2c", 0, 0.5, 0.25]}, "method": {"name": "r²SCAN+rVV10 supercell at one k-point, searched from several starting structures in PBEsol, corrected for its size, and set against HSE06's band edges", "program": "VASP 6.6.1, with our DFT code for the band edges and the permittivity, and pydefect 0.10.1 for the correction", "known_error": "Seven anion vacancies' levels were 0.6 eV from measured ones on average; formation energies were 0.5 eV off for Schottky and Frenkel pairs, nearly all in halides, and a like calculation of neutral oxygen vacancies was 0.8 eV off."}, "caution": "Some of these results are doubtful; see the notes after them.", "structure": {"cell": {"a": 4.144, "c": 29.047}, "sites": [["Mg", "2a", 0, 0, 0], ["Hg", "4e", 0, 0, 0.1988], ["Hg", "4e", 0, 0, 0.4037], ["S", "2c", 0, 0.5, 0.25], ["S", "4f", 0, 0.5, 0.0448], ["S", "4f", 0, 0.5, 0.6476]], "relaxed_in": "r²SCAN+rVV10", "starting_structure": "a calculated one, made by putting other elements into a structure from the Materials Project or the Crystallography Open Database and relaxing it with the learned potential PET-OMat"}, "values": {"host_band_gap_eV": 0.96, "stable_charges": [2, 0], "further_charges_may_be_stable": true, "transition_levels": [{"charges": "+2/0", "above_valence_band_eV": 0.71, "below_conduction_band_eV": 0.25}], "formation_energy_with_fermi_level_at_valence_band_top_eV": {"+2": -0.6, "0": 0.82}, "formation_energy_with_fermi_level_in_mid_gap_eV": 0.36, "growth_for_these_energies": {"favours_the_defect": "most", "chemical_potentials_from_elements_at_0_K_eV": {"S": -0.48}, "in_equilibrium_with": ["the phases into which the crystal would decompose, in its place", "elemental Hg", "solid HgS from the Materials Project"]}, "opposite_growth": {"chemical_potentials_from_elements_at_0_K_eV": {"S": -0.01}, "in_equilibrium_with": ["the phases into which the crystal would decompose, in its place", "solid MgS from the Materials Project", "solid MgS₂ (structure by analogy)"], "adds_to_formation_energy_eV": 0.47}}, "ground_state": {"method": "r²SCAN+rVV10", "program": "our DFT code", "energy_above_hull_meV_per_atom": 50, "magnetic_order": "none"}, "notes_on_the_results": {"notes": ["Charges from +2 to 0 were calculated, in a supercell of 90 atoms whose images lie 12.4 Å apart. There, at one mean-value k-point, away from Γ, VASP relaxed nine defect structures with PBEsol, and then, with r²SCAN+rVV10, the best at each charge that the defect held. A relaxation stops, often at its first step in the second functional, once it is predicted to gain under 4 meV more in the first or 8 meV in the second, and that gain is counted. One that runs out of steps may have up to 50 meV left. The size correction (after Kumagai and Oba) uses a static permittivity taken as 13.9 to 17.4 by axis. In our DFT code's perturbation theory with r²SCAN a polar vibration is too near zero in frequency to fix the permittivity, and that vibration is taken as real and very soft. That functional gives this crystal a direct gap of only 0.41 eV, so the permittivity is a rough one, from a coarse k-mesh that avoids the points of high symmetry. Of three sites it is on the one that is lowest at a charge of +2, by 0.10 and 0.95 eV in PBEsol. Its other charges were started only there, and on another site its levels may differ.", "Aligned by the mean electrostatic potential, HSE06's valence-band top lies 0.34 eV below r²SCAN+rVV10's, and its conduction-band bottom 0.25 eV above r²SCAN+rVV10's, whose gap is 0.36 eV with the supercell's settings. These values leave out spin–orbit coupling, which narrows the ground state's gap by 0.06 eV. Unless it is said below, a deep level stays put while those edges move, so its depth changes by that edge's shift.", "The level (+2/0) takes more than one electron at once (negative U), and there the charge +1 lies 0.23 eV higher by a hydrogen-like estimate.", "At a charge of +2, its 4 nearest Hg (at first 2.55 Å away) move about 0.65 Å outwards. At a charge of 0, its 4 nearest Hg (at first 2.55 Å away) move by up to 0.5 Å outwards and 0.9 Å inwards.", "These energies put the crystal 50 meV per atom above its competing phases of other formulas, so it is taken as level with them, which narrows the chemical potentials' range or fixes them.", "No run was made at a negative charge, since the search stops where PBEsol shows no level of the defect's own for more electrons, so such a state isn't ruled out.", "With the Fermi level less than 0.30 eV above the valence-band top its energy is below zero, so it would form until it had pushed the Fermi level back.", "The remaining notes are on the crystal's structure and ground state.", "In r²SCAN+rVV10, a gap as narrow as this crystal's is often half the real one, or less."]}, "run_times": {"this_property": ["Our DFT code, r²SCAN single point, 2 runs (10 atoms): 4 s (49 k-points) and 10 s (243 k-points) on 4 vCPUs (AMD EPYC 9R45).", "Our DFT code, r²SCAN single point with band energies, 3 runs (10 atoms): from 8 s (128 k-points, bands at 3 k-points) to 31 s (128 k-points, bands at 74 k-points) on 4 vCPUs, summing to 49 s.", "Our DFT code, HSE06 single point (10 atoms, 81 k-points): 61 s on 16 vCPUs (AMD EPYC).", "Our DFT code, r²SCAN DFPT permittivity and Born charges with their ground state (10 atoms, 49 k-points): 2.2 min on 16 vCPUs (AMD EPYC).", "Our DFT code, r²SCAN DFPT Γ-point phonons with their ground state (10 atoms, 49 k-points): 12 min on 16 vCPUs (AMD EPYC).", "pydefect, finite-size charge corrections, 8 runs: 2 to 3 s each on 4 vCPUs (AMD EPYC), summing to 19 s.", "Its runs, timed or not, include those on the perfect crystal, and any on an element, but not those behind its hull of competing phases."]}}